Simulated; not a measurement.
{"formula": "YAgSeS", "space_group": "Cmm2", "property": "lattice thermal conductivity", "of": {"temperature_K": 300}, "method": {"name": "the phonons' Boltzmann equation with three-phonon, four-phonon and isotope scattering, and wave-like tunnelling between branches, on forces from r²SCAN", "program": "The DFT code, phono3py 4.13 and FourPhonon 1.3, with our own scripts for the force constants", "known_error": "In our test of r²SCAN near 300 K on 7 crystals with such strongly damped phonons, it was typically a factor of 1.4 from the measured value, and mostly too low."}, "notes": ["Se and S are ordered here on sites with like surroundings, over which a real sample may mix them at random. The conductivity is the ordered model's. Scattering by disorder is left out, so the disordered alloy's may be several times lower, above all where it mixes unlike masses.", "The conductivity is a mean over directions, for the perfect lattice as it is at 0 K, whether or not that survives to this temperature.", "The force constants were fitted to the forces in 178 randomly displaced supercells, with Born charges found by perturbation theory with r²SCAN.", "The strongest bonds set the cubic forces' share, which says little of a loosely held atom.", "The carriers' medians are weighted by the heat that each mode carries, and that of the free path needn't be the product of the other two. These medians follow whichever modes still carry the heat, so more scattering can raise them.", "Branches are counted from the lowest at each wavevector.", "The phonons' mesh has 1,470 wavevectors, and a listed mode's share of the heat is that of all its equivalent wavevectors together. The modes nearest Γ also stand for the longer waves that the mesh misses, so their shares, and those of the lowest frequencies, depend on the mesh. The four-phonon rates are sampled at random, so the lifetime and share of a mode that is scattered mostly that way can be far off.", "Tunnelling between branches is in the conductivity, and is left out of the shares of the heat and of the medians.", "Wavevectors q are in the reciprocal axes of the conventional cell.", "The remaining notes are on the crystal's structure and ground state.", "r²SCAN puts Cu's and Ag's filled d levels too high, so such a compound's gap is typically 0.6 to 1.1 eV too narrow, and can close."], "caution": "Some of these results are doubtful; see the notes after them.", "structure": {"cell": {"a": 9.187, "b": 9.682, "c": 4.173}, "sites": [["Ag", "4c", 0.25, 0.25, 0], ["Y", "2a", 0, 0, 0.1797], ["Y", "2b", 0, 0.5, 0.7296], ["Se", "4e", 0, 0.2032, 0.6828], ["S", "4d", 0.3008, 0, 0.2236]], "relaxed_in": "r²SCAN", "starting_structure": "a calculated one from the Open Quantum Materials Database"}, "values": {"conductivity_W_per_m_K": 1.6, "conductivity_by_axis_W_per_m_K": {"a": 1.7, "b": 1.6, "c": 1.6}, "isotopically_pure_conductivity_W_per_m_K": 1.6, "conductivity_in_100_nm_grains_W_per_m_K": 1.2, "conductivity_by_axis_within_one_100_nm_grain_W_per_m_K": {"a": 1.3, "b": 1.2, "c": 1.1}, "frequency_below_which_heat_is_carried_in_100_nm_grains_cm-1": {"50%": 49, "90%": 164}, "percent_of_heat_by_the_lowest_three_branches_in_100_nm_grains": 48, "lattice_thermal_diffusivity_mm2_per_s": 0.96, "isochoric_heat_capacity_MJ_per_m3_K": 1.7, "heat_carriers": {"median_free_path_nm": 20, "median_speed_km_per_s": 2.0, "median_lifetime_ps": 10, "percent_of_heat_capacity_that_carries_half_the_heat": 0.65}, "frequency_below_which_heat_is_carried_cm-1": {"50%": 32, "90%": 136}, "percent_of_heat_by_frequency_cm-1": {"0 to 20": 26, "20 to 40": 30, "40 to 60": 12, "60 to 80": 5, "80 to 100": 6, "100 to 120": 7, "120 to 140": 3, "140 to 160": 2, "160 to 180": 2, "180 to 200": 1, "over 200": 4}, "percent_of_heat_by_branch": {"1": 23, "2": 23, "3": 17, "4": 7, "5": 2, "6": 1, "7 to 24": 28}, "modes_that_carry_the_most_heat": [{"branch": 1, "at": "q = (0, 0, 1/15)", "equivalent_wavevectors": 2, "frequency_cm-1": 12, "speed_km_per_s": 2.1, "lifetime_ps": 190, "percent_of_heat": 3.6}, {"branch": 3, "at": "q = (0, 0, 1/15)", "equivalent_wavevectors": 2, "frequency_cm-1": 21, "speed_km_per_s": 3.8, "lifetime_ps": 54, "percent_of_heat": 3.2}, {"branch": 2, "at": "q = (1/7, 0, 0)", "equivalent_wavevectors": 2, "frequency_cm-1": 11, "speed_km_per_s": 2.1, "lifetime_ps": 180, "percent_of_heat": 3.1}, {"branch": 2, "at": "q = (0, 1/7, 0)", "equivalent_wavevectors": 2, "frequency_cm-1": 12, "speed_km_per_s": 2.3, "lifetime_ps": 120, "percent_of_heat": 2.3}, {"branch": 1, "at": "q = (1/7, 1/7, 0)", "equivalent_wavevectors": 4, "frequency_cm-1": 16, "speed_km_per_s": 2.1, "lifetime_ps": 76, "percent_of_heat": 2.2}, {"branch": 2, "at": "q = (0, 0, 1/15)", "equivalent_wavevectors": 2, "frequency_cm-1": 12, "speed_km_per_s": 2.3, "lifetime_ps": 96, "percent_of_heat": 2.0}, {"branch": 1, "at": "q = (1/7, 1/7, 1/15)", "equivalent_wavevectors": 8, "frequency_cm-1": 18, "speed_km_per_s": 2.0, "lifetime_ps": 41, "percent_of_heat": 1.9}, {"branch": 1, "at": "q = (1/7, 0, 0)", "equivalent_wavevectors": 2, "frequency_cm-1": 11, "speed_km_per_s": 2.1, "lifetime_ps": 110, "percent_of_heat": 1.9}], "heat_capacity_weighted_anharmonic_linewidth_percent_of_frequency": 4.1, "cubic_forces_at_classical_thermal_displacements_percent_of_harmonic": 23, "four_phonon_percent_of_heat_carrying_phonons_scattering": 16, "tunnelling_percent_of_conductivity": 12}, "ground_state": {"method": "r²SCAN", "program": "dft", "energy_above_hull_meV_per_atom": 21, "magnetic_order": "none"}, "notes_on_the_results": {"notes": ["The conductivity would be 19% higher without four-phonon scattering, and unchanged in the relaxation-time approximation.", "Our own correction for the longest sound waves, which phono3py's mesh samples poorly, gives 13% of the conductivity.", "The grains' walls are taken to scatter every phonon. The conductivity in grains includes 0.20 W/(m K) of tunnelling, which was calculated again with the walls' scattering added to the modes' widths. The values by axis within one grain include tunnelling.", "Tunnelling isn't calculated again for the mean values without four-phonon scattering and with one isotope of each element, but is held at 0.20 W/(m K).", "By the fitted force constants, the lowest optical mode at Γ is 34 cm⁻¹, moving the atoms mostly along c, with 89% of its kinetic energy on Ag; and the lowest mode of the waves that double the cell, at q = (0, 0, 1/2), is 32 cm⁻¹, moving the atoms mostly along c, with 92% of its kinetic energy on Ag. Under 40 cm⁻¹ the fit can be off by tens of cm⁻¹, and can hide a weak instability. A mode can be low because its atoms are heavy, so these shares needn't show which atom is held most loosely.", "At 300 K its phonons are strongly damped. Heat then also shifts their frequencies, which is left out, and can change the value by a third or more.", "A separate calculation of its harmonic spectrum, by frozen waves, found no imaginary mode at its own wavevectors."]}, "run_times": {"this_property": ["Drawing of randomly displaced supercells: 1 s on 4 vCPUs (AMD EPYC).", "r²SCAN single point, 128 runs: from 6 s (40 atoms, 8 k-points) to 27 s (40 atoms, 3×3×3 k-mesh) on 16 vCPUs, summing to 24 min.", "r²SCAN single point, 54 runs: from 17 s (24 atoms, 12 k-points) to 35 s (24 atoms, 18 k-points) on 4 vCPUs, summing to 22 min.", "r²SCAN DFPT permittivity and Born charges with their ground state (8 atoms, 128 k-points, further k-points of its own for the field's response): 31 s on 16 vCPUs (AMD EPYC).", "phono3py and FourPhonon, phonon Boltzmann transport with three-phonon scattering and randomly sampled four-phonon processes, after a fit of force constants to given forces (8 atoms, 1,470 three-phonon q-points): 3.7 min on 16 vCPUs (Intel Xeon).", "Together these used 8.8 vCPU-hours."]}}